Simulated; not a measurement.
{"fragment": "PtCl2(CO)2", "formula": "PtC2O2Cl2", "covered_by": "N(CH3)2*, 6 in the cell, or 3.8 a nm²", "face": "PtSi(011)", "about": "Part of a network of reactions for the thermal atomic layer deposition of PtSi on itself. The slab was cut from the crystal at rev-vdW-DF2's lattice (a = 5.657, b = 3.626, c = 5.967 Å), and is 8.2 Å thick, with its lowest 50% of atoms held and Si outermost. In rev-vdW-DF2 it had the lowest surface energy of 37 endings of 9 low-index faces that aren't polar, each in its smallest cell, at chemical potentials midway between those of the film's equilibria with its two neighbouring solids. In rev-vdW-DF2's tests of this slab with Cl, CO and an adatom, a finer k-mesh than the energies' moved an energy of adsorption by up to 0.02 eV (1.4%), and more held layers by 0.11 eV (9.7%), where the percentages are of those energies' mean size.", "method": "Plane-wave PAW DFT in our DFT code. rev-vdW-DF2 made the structures and vibrations, from starts that learned potentials proposed, and r²SCAN+rVV10, optB88-vdW and RPBE are single points on those structures. optB88-vdW is close kin to rev-vdW-DF2, so their agreement shows little. RPBE has no dispersion, so it binds large fragments too weakly, to the slab and to each other. A star marks what is adsorbed. Energies are electronic, with no zero-point energy unless they say so. PET-MAD ran with D3 dispersion. The slab is Pt48Si48, with its lowest 48 atoms held, in a cell of 1.58 nm² by 30 Å, with a dipole correction. Its k-mesh is 2×2 shifted for structures and 2×2 shifted for energies, which are extrapolated from a Gaussian smearing of 0.2 eV. Each energy had a search for lower electronic states. rev-vdW-DF2's also tested for a magnet, and the other methods have spin only where it found one. In a bond or a structure the slab's atoms are marked (s) and the layer's (l), and z is from the slab's highest atom under the layer alone. Atoms count as bonded within 1.22 times the sum of their covalent radii plus 0.1 Å, and hollows of different stacking aren't told apart. Wavenumbers are with the slab held still, so by the reduced mass the stretch of a bond to one of its atoms is too low, by up to about half where that atom is much the lighter. The layer is held still too, so the stretch of a heavy atom's bond to one of its light atoms can be several times too low. The layer's copies are spectators, and whatever the equation names is added to them. Every structure has that same count, which stay whole on the slab but are arranged anew, and its energy is taken against the layer alone, as its own search arranged it, which needn't be the lowest way. What is added can squeeze the spectators into the rest of a small cell, which can cost more than on a wide face at this coverage. Only a metal atom that is added, bare or in a complex, may bond to spectators, and not if one of its ligands is their like. Any other bond to one counts as another species, and so as another step. Whether such a layer would form, or last at a process's temperature, isn't tested here.", "the_layer_alone_in_rev-vdW-DF2": {"copies_by_their_bonds": {"N to 1 Si": 6}}, "known_errors": ["Against 9 binding energies of H, O and small molecules on Ru, Rh and Ir, derived from measurements, the mean absolute error was 0.33 eV (29% of the mean size) in rev-vdW-DF2, 0.49 (43%) in r²SCAN+rVV10, 0.33 (29%) in optB88-vdW and 0.29 (25%) in RPBE. In rev-vdW-DF2, all of them were too strong. RPBE's error is mostly that of NH₃ and two alkanes, which it binds too weakly or not at all. In rev-vdW-DF2, 7 differences between them of over 0.2 eV (0.61 on average) were 25% off, and 100% had the right sign. So rev-vdW-DF2 missed our pass mark (0.2 eV and 25%, with differences under 50% off and 85% right in sign). Trends between faces are barely tested. No measured case had a halogen, a precursor or a large ligand, or was on Mo or a compound.", "In all 26 whole reactions that were checked against tabulated enthalpies (of metal halides, carbonyls and RuO₄), all four methods put the way from the gaseous precursor to the film too far uphill, by a mean 1.6 to 1.9 eV a molecule (47% to 57% of the mean size). Their spread doesn't show this error, and how it's shared among the steps is unknown.", "That check is of clean faces. Among spectators only two values were checked, water's binding among O on Ru and CO's barrier to burning among O on Rh (with 0.44 of a layer, against the measured 0.5), and the mean absolute error was 0.18 eV (20% of the mean size) in rev-vdW-DF2, 0.33 (37%) in r²SCAN+rVV10, 0.18 (21%) in optB88-vdW and 0.27 (30%) in RPBE. These are too few for a pass.", "A lower arrangement may exist. A fragment that is no step's reactant has seldom had such a start.", "Of 161 random states and tops on covered faces, a search twice as long from another seed found one lower by over 0.1 eV for 29 (18%), by 1.12 eV at most, and only a higher one for 25. It found one for 1 of the 2 that had none.", "In 14 random cases with no spin in the narrower cells, VASP's r²SCAN+rVV10 gave the saddles' heights over their two ends within 0.008 eV of this program's on average (1.0% of their mean size), and 0.04 eV at worst."], "search": "The learned potential PET-MAD relaxed 56 starts, and then 48 changes to the lowest. The starts brought the free molecule down onto the layer or into a hole in it, or took its poses from the clean face, so a lower form may lie behind a barrier. One more had DFT's state on the clean face, held while the spectators settled. Some were set aside, as it broke up (18 starts); a spectator broke up (3 starts). Another learned potential relaxed the lowest again. DFT relaxed 6 of the proposed structures.", "reaction": "PtCl2(CO)2(g) → PtCl2(CO)2*", "its_energy_eV": {"covered": {"rev-vdW-DF2": -0.88, "r²SCAN+rVV10": -1.33, "optB88-vdW": -1.05, "RPBE": 1.1, "range": "2.43 eV, 223% of their mean size (0.45 eV without RPBE)", "signs": "differ, but only by RPBE's"}, "clean": {"rev-vdW-DF2": -1.77, "r²SCAN+rVV10": -2.07, "optB88-vdW": -1.81, "RPBE": -0.18}}, "rise_from_the_clean_face_eV": {"rev-vdW-DF2": 0.89, "r²SCAN+rVV10": 0.74, "optB88-vdW": 0.76, "RPBE": 1.29, "range": "0.55 eV, 60% of their mean size (0.15 eV without RPBE)", "signs": "agree"}, "in_rev-vdW-DF2": {"bonded": "C to 1 Si; Cl to 1 Si", "bonded_on_the_clean_face": "Pt to 1 Pt and 1 Si; C to 1 Si; Cl to 1 Pt (×2)", "bonds_to_the_slab_Å": {"C4–Si(s)": [1.99], "Cl6–Si(s)": [2.27]}, "own_bonds_Å": {"Pt1–C2": 1.83, "C2–O3": 1.15, "Pt1–C4": 2.03, "C4–O5": 1.21, "Pt1–Cl6": 2.43, "Pt1–Cl7": 2.42}, "bader_charge_e": -1.4, "bader_charges_e": {"Pt1": 0.51, "C2": 1.07, "O3": -1.09, "C4": 0.36, "O5": -1.09, "Cl6": -0.59, "Cl7": -0.56}, "work_function_eV": {"the_layer_alone": 3.67, "with_it": 4.65}, "to_the_nearest_spectators_Å": ["O5–H(l) 2.29", "O5–H(l) 2.41", "Pt1–H(l) 2.64"], "structure_Å": "Pt1 0.00 0.00 3.09; C2 1.58 0.49 3.87; O3 2.58 0.76 4.39; C4 0.09 1.58 1.80; O5 -0.42 2.63 2.09; Cl6 -2.12 -0.56 2.03; Cl7 -0.36 -1.82 4.63; Si(s) 0.73 1.43 -0.07; Si(s) -1.70 -1.11 -0.13; H(l) -1.65 4.48 2.65; H(l) 1.30 3.76 3.34; H(l) 1.30 -1.83 1.69"}, "notes": ["PtCl2(CO)2* is bound differently on the clean face (Pt to 1 Pt and 1 Si; C to 1 Si; Cl to 1 Pt (×2)), so the two faces' values are of unlike states."], "doubts": ["Some of these results are doubtful; see the notes after them."], "notes_on_the_results": {"doubts": ["In rev-vdW-DF2 3 of 6 starts of PtCl2(CO)2* didn't stay as they were. The lowest of those became PtCl(CO)2* + Cl*, 0.66 eV below the given state, which may be short-lived.", "On PET-MAD 21 of 56 starts of PtCl2(CO)2* broke up, so it may split where it reaches the slab, as most of those starts put it in a ready hole in the layer. Its state is only the lowest that stayed whole.", "PtCl2(CO)2* on the clean face has a pose 0.34 eV lower in rev-vdW-DF2 that counts as broken, though its Pt–Cl distance is only 2.81 Å, so its energy depends on where a bond is taken to end.", "In rev-vdW-DF2 4 of 5 starts of PtCl2(CO)2* on the clean face didn't stay as they were. The lowest of those became Pt(CO)2* + 2 Cl*, 2.18 eV below the given state, which may be short-lived.", "On PET-MAD 97 of 112 starts of PtCl2(CO)2* on the clean face broke up, so it may split as it lands. Its state is only the lowest that stayed whole."]}, "run_times": ["a search for a fragment's layers with the learned potential PET-MAD (204 atoms): 10,237 s on 16 vCPUs (AMD EPYC).", "anneals by molecular dynamics, and relaxations with a learned potential, and not DFT (150 atoms): 107 s on one shared H100.", "relaxations with a learned potential, and not DFT, 2 runs (150 to 157 atoms): 2 s each on one shared H100.", "rev-vdW-DF2 relaxation of a slab in our DFT code, 10 runs (150 to 157 atoms): 152 to 1,676 s each on 16 vCPUs (AMD EPYC, Intel Xeon).", "rev-vdW-DF2 single point on a slab in our DFT code, with a search for lower electronic states, 4 runs (150 to 157 atoms): 44 to 660 s each on 16 vCPUs (AMD EPYC, Intel Xeon).", "a search for a fragment's poses with the learned potential PET-MAD (103 atoms): 3,797 s on 16 vCPUs (Intel Xeon).", "a search for a fragment's poses among spectators with the learned potential PET-MAD (157 atoms): 1,150 s on 16 vCPUs (Intel Xeon).", "a search for spectators' places around a held fragment with the learned potential PET-MAD (157 atoms): 318 s on 16 vCPUs (AMD EPYC).", "r²SCAN+rVV10 single point on a slab in our DFT code, with a search for lower electronic states, 2 runs (150 to 157 atoms): 237 to 378 s each on 16 vCPUs (AMD EPYC, Intel Xeon).", "optB88-vdW single point on a slab in our DFT code, with a search for lower electronic states, 2 runs (150 to 157 atoms): 64 to 197 s each on 16 vCPUs (AMD EPYC, Intel Xeon).", "RPBE single point on a slab in our DFT code, with a search for lower electronic states, 2 runs (150 to 157 atoms): 46 to 57 s each on 16 vCPUs (AMD EPYC).", "rev-vdW-DF2 force constants of an adsorbate by finite differences in our DFT code, 2 runs (157 atoms): 1,311 to 1,726 s each on 16 vCPUs (Intel Xeon)."]}